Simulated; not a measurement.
{"formula": "VMnIrGa", "space_group": "I-4m2", "property": "magnetocrystalline anisotropy and orbital moments", "method": {"name": "r²SCAN with spin–orbit coupling, in the projected form, by second variation, summed by tetrahedra", "program": "dft", "known_error": "On 20 ferromagnetic metals in our tests, given their measured structures and orders, it had the measured easy direction for 16 and the anisotropy constant within a factor of two for 10, but another order can reverse its sign. r²SCAN has no unique form for spins that can tilt. On 60 random magnets with small cells, in the DFT code but with smearing, older PAW data and coarser k-meshes, the spin–orbit part in its multicollinear form, which we trust less, differed from the projected form's by a median of 21%, and had the other sign for 6. In the projected form, second variation came within 10% of self-consistent runs for 56 of the 58 of those that had both."}, "notes": ["These values belong to the calculated collinear order, which may well not be the real one, and another order would have others.", "In the calculated order, spins are opposed in all of the Mn–V pairs at 2.67 Å and in none of the Mn–Mn pairs at 3.84 Å. The real crystal's pattern can be another.", "The anisotropy field is 2K/M, the magnetic hardness is √(K/μ₀M²), and the bound on the energy product is for a coercivity as large as that field.", "With so heavy an element, second variation can be a third off a self-consistent result.", "The remaining notes are on the crystal's structure and ground state.", "r²SCAN can give a metal moments that are too large, or that the real one lacks, and can choose the wrong order."], "values": {"anisotropy_constant_MJ_per_m3": 1.12, "anisotropy_energy_meV_per_magnetic_atom": 0.19, "easy_axis": "c", "direction_is_clear_of_the_k_point_error": true, "anisotropy_field_T": 7.2, "magnetic_hardness_parameter": 3.04, "bound_on_the_energy_product_kJ_per_m3": 30, "spin_magnetisation_T": 0.39, "orbital_moments_μB": {"spins along c": {"V": 0.005, "Mn": 0.044, "Ir": 0.036}, "spins along a": {"V": 0.015, "Mn": 0.04, "Ir": 0.071}}}, "structure": {"cell": {"a": 3.843, "c": 7.437}, "sites": [["V", "2a", 0, 0, 0], ["Mn", "2c", 0, 0.5, 0.25], ["Ir", "2d", 0, 0.5, 0.75], ["Ga", "2b", 0, 0, 0.5]], "relaxed_in": "r²SCAN", "starting_structure": "a calculated one from the Open Quantum Materials Database"}, "ground_state": {"method": "r²SCAN", "program": "dft", "energy_above_hull_meV_per_atom": 40, "magnetic_order": "ferrimagnetic"}, "notes_on_the_results": {"notes": ["Spin–orbit coupling is added to the collinear state by second variation. In r²SCAN the spin moments within atomic spheres are V −1.45, Mn 3.26, Ir 0.18, Ga −0.04 μB. The magnetic atoms are taken to be those of V and Mn.", "The easy axis is c. Spins at right angles to it, along a, cost 0.192 meV per magnetic atom more, so K = 1.12 MJ/m³, to within about 0.19 from the k-points and how they are summed.", "In meV per magnetic atom, the energy along a less that along c is made of +0.282 from spin–orbit coupling in second variation with smearing, −0.066 from removing the smearing and −0.024 from the dipolar fields between the atoms (without a sample's shape). Half the change in each element's spin–orbit energy is V +0.016, Mn +0.115, Ir +0.168, Ga −0.027. That splits what two elements cause together equally between them, and would add up to the first part if second order were exact.", "Orbital moments are means over a site's atoms, projected on orthogonalised (Löwdin) atomic orbitals, in second variation, and positive where parallel to the atom's spin.", "The dipolar part is summed over the spin density of the run without spin–orbit coupling. It leaves out each atom's field on itself, taking an atom to be all the points that lie nearest to it. With touching spheres as the atoms, it would be −0.025 meV per magnetic atom, in place of −0.024.", "In its projected form, r²SCAN sees the spin density only along the direction that is being tested, so a tilt of the spins away from that direction has no exchange field.", "The finest k-mesh has 11,664 points. The directions' energies are summed on it by tetrahedra, which have no smearing but converge more slowly with the k-mesh. The density, the spin and orbital moments and the elements' shares have a Gaussian smearing of 0.1 eV. The PAW data and the cutoff, of 627 eV, are the defaults of the DFT code.", "The anisotropy is for 0 K, and includes the dipolar energy. We haven't tested the orbital moments against measurements. The anisotropy belongs to the distorted crystal, and can be quite different in space group F-43m, with which the relaxation began.", "The remaining notes are on the crystal's structure and ground state.", "The crystal's relaxation began in space group F-43m with 4 atoms in the primitive cell, and didn't keep that symmetry."]}, "run_times": {"this_property": ["r²SCAN single point (8 atoms, 432 k-points, spin-polarised): 72 s on 4 vCPUs (Intel Xeon).", "NumPy and SciPy, dipolar sum over the spin density: 7 s on 4 vCPUs (Intel Xeon).", "r²SCAN single point with force-theorem magnetic anisotropy, continued from the converged state, 2 runs (8 atoms, 432 k-points, spin-polarised): 13 min (3,456-point k-mesh for the non-self-consistent bands) and 32 min (11,664-point k-mesh for the non-self-consistent bands) on 4 vCPUs (Intel Xeon).", "Together these used 3.0 vCPU-hours."]}}